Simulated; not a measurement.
{"material": "amorphous Hf₄₉Y₄₀La₁₁ oxide", "family": "amorphous high-κ oxides", "design": {"base": "Hf", "second": "Y", "second_percent": 40, "third": "La", "third_percent": 11, "fourth": null, "fourth_percent": 0, "nitrogen": 0}, "nominal_atomic_percent": {"Hf": 17.85, "La": 4.01, "O": 63.57, "Y": 14.57}, "method": "One cell of this glass, which learned potentials quenched from the melt and DFT then relaxed. One cell's values scatter about the glass's. Springs kept the hot anions from pairing. So fast a quench leaves more disorder than a real glass has, and the composition may really crystallise or unmix. VASP then calculated the cells in r²SCAN+rVV10 at one k-point, without spin. A cell counts as relaxed if no force is over 0.15 eV/Å. A learned potential proposes how the ions follow a strain or a field, and directions in which it slides are pinned. That can leave one cell's modulus a fifth too high. The moduli are Voigt's averages, an upper bound. Neighbours are counted within 1.32 times the cation's usual distance to its three nearest anions, and their means are over the cations. The mean bond length averages each kind of bond's median. The formation energy is from the elements' crystals and molecules, whose runs had their own cutoff and k-meshes, with no correction. The electrons' responses are plain r²SCAN's. The spectrum is of independent electrons on a finer mesh, with the empty bands raised by HSE06's shift. Tauc's line is fitted where α is 30,000 to 200,000 per cm, and no gap is given where it ends well below the cells' lowest transitions. The index is at 633 nm, from ε∞ in a finite field, with that spectrum's dispersion.", "check_against_measurements": {"summary": "Against measurements on dense films and bulk glasses of oxides and oxynitrides, this method's mean error, and its root-mean-square error in a change, were: density 1% low and 5% (45 cases); Young's modulus 18% low and 21% (29 cases); index 1% high and 3% (34 cases); dielectric constant κ 3% low and 37% (76 cases); Tauc gap 13% low and 23% (31 cases, and 1 with no value). Over amorphous materials of all sorts, they were 1% high and 2% for 50 bond lengths, and 1% high and 13% for 53 coordination numbers. No formation energy or thermal conductivity was compared.", "properties": {"density": {"bar": "met", "least_change_taken_as_resolved": "12%"}, "Young's modulus": {"bar": "missed, with an error in a change of 21% (23% among films), against a bar of 11% and 64% for predicting no change", "least_change_taken_as_resolved": "26%"}, "refractive index": {"bar": "missed, with an error in a change of 4.1% among films, against a bar of 3.5% and 19% for predicting no change", "least_change_taken_as_resolved": "7%"}, "dielectric constant κ": {"bar": "missed, with an error in a change of 37% (45% among films), against a bar of 15% and 90% for predicting no change", "least_change_taken_as_resolved": "57%"}, "Tauc gap": {"bar": "missed, with an error in a change of 23%, against a bar of 9% and 39% for predicting no change", "least_change_taken_as_resolved": "26%"}, "mean bond length": {"bar": "missed, with an error in a change of 2.7% among films, against a bar of 2% and 22% for predicting no change", "least_change_taken_as_resolved": "4%"}, "mean coordination number": {"bar": "missed, with an error in a change of 13% (15% among films), against a bar of 10% and 69% for predicting no change", "least_change_taken_as_resolved": "17%"}}}, "atoms_in_the_cell": {"Hf": 17, "La": 4, "O": 61, "Y": 14}, "density_g_per_cm3": 7.493, "youngs_modulus_gpa": 130.236, "mean_coordination": 6.514, "mean_bond_length_angstrom": 2.242, "formation_energy_ev_per_atom": -3.814, "static_dielectric_constant": 19.159, "refractive_index": 2.053, "tauc_gap_ev": 5.571, "bulk_modulus_gpa": 123.514, "shear_modulus_gpa": 49.173, "electronic_dielectric_constant": 4.095, "hse06_gap_between_levels_at_gamma_ev": 5.245, "failures": [], "structure_from_the_learned_potential": {"cubic_cell_side_angstrom": 10.894, "positions_angstrom": {"Hf": [[6.469, 1.223, 4.892], [10.668, 3.097, 3.919], [3.047, 0.07, 8.543], [5.835, 9.628, 10.786], [3.84, 3.341, 7.48], [4.956, 6.645, 4.313], [10.044, 4.94, 8.17], [9.912, 10.722, 4.09], [10.707, 8.079, 1.207], [6.831, 4.002, 10.073], [2.645, 8.59, 10.731], [4.382, 9.611, 5.83], [3.567, 2.583, 10.843], [2.058, 0.929, 5.303], [9.427, 1.195, 6.894], [2.085, 5.443, 9.666], [6.243, 1.129, 8.315]], "La": [[0.825, 0.647, 1.364], [7.682, 8.591, 6.657], [9.977, 4.708, 0.968], [7.681, 1.363, 1.54]], "O": [[1.133, 10.448, 4.017], [7.824, 3.736, 1.017], [9.931, 1.469, 2.81], [4.404, 1.768, 9.022], [9.693, 10.102, 5.998], [4.675, 4.973, 2.861], [6.184, 7.006, 2.741], [9.116, 4.451, 3.451], [4.832, 10.464, 7.692], [10.166, 3.007, 7.633], [1.993, 9.261, 1.71], [2.942, 6.333, 4.254], [6.372, 2.351, 3.27], [3.935, 10.246, 10.325], [4.436, 8.402, 1.008], [4.924, 7.645, 6.223], [9.17, 6.904, 0.874], [6.215, 5.89, 10.496], [0.327, 6.969, 2.838], [8.052, 2.19, 5.677], [7.904, 0.085, 7.746], [3.196, 1.503, 1.604], [5.512, 4.364, 8.298], [6.251, 5.246, 5.034], [5.489, 2.985, 0.238], [8.655, 5.081, 9.582], [6.017, 10.427, 1.875], [0.295, 4.339, 9.912], [3.556, 6.904, 9.996], [0.728, 6.179, 8.097], [7.829, 9.107, 0.386], [6.159, 8.434, 9.24], [2.422, 1.637, 7.218], [7.479, 2.719, 8.615], [0.688, 3.691, 2.221], [3.262, 3.93, 5.678], [1.784, 2.271, 3.917], [6.258, 10.164, 5.463], [1.191, 7.02, 0.055], [10.888, 9.684, 0.009], [3.232, 5.444, 7.877], [2.063, 1.076, 10.167], [7.18, 6.498, 7.717], [7.905, 0.058, 3.705], [2.43, 9.997, 6.461], [3.999, 0.476, 4.617], [2.035, 9.197, 8.897], [9.843, 9.391, 2.592], [4.034, 8.711, 3.975], [0.643, 7.598, 5.649], [5.56, 2.189, 6.557], [3.049, 4.55, 0.522], [9.179, 5.299, 6.438], [8.305, 7.842, 4.553], [2.545, 3.469, 9.149], [10.686, 0.3, 8.245], [9.926, 1.458, 10.809], [0.636, 4.655, 4.862], [10.759, 1.476, 5.352], [6.806, 0.453, 10.192], [9.342, 8.493, 8.532]], "Y": [[9.878, 6.316, 4.566], [5.104, 6.63, 8.322], [6.868, 4.448, 3.031], [9.139, 10.454, 9.795], [4.653, 6.208, 1.008], [3.959, 10.453, 2.449], [0.531, 2.214, 9.235], [7.178, 4.302, 6.736], [1.952, 5.76, 6.164], [7.563, 8.814, 2.703], [2.682, 4.143, 3.347], [0.357, 8.944, 7.438], [1.77, 8.255, 3.835], [7.969, 7.24, 9.851]]}}, "structure_relaxed_by_dft": {"cubic_cell_side_angstrom": 10.88, "positions_angstrom": {"Hf": [[6.442, 1.21, 4.872], [10.647, 3.081, 3.923], [3.035, 0.072, 8.528], [5.823, 9.617, 10.78], [3.842, 3.334, 7.472], [4.945, 6.64, 4.294], [10.029, 4.942, 8.164], [9.895, 10.705, 4.092], [10.701, 8.059, 1.213], [6.829, 4.003, 10.04], [2.635, 8.585, 10.711], [4.377, 9.599, 5.824], [3.57, 2.581, 10.831], [2.055, 0.943, 5.301], [9.401, 1.198, 6.895], [2.078, 5.441, 9.648], [6.227, 1.118, 8.303]], "La": [[0.827, 0.655, 1.38], [7.672, 8.563, 6.664], [9.96, 4.7, 0.972], [7.653, 1.369, 1.522]], "O": [[1.143, 10.452, 4.004], [7.812, 3.731, 1.013], [9.912, 1.463, 2.812], [4.396, 1.768, 9.01], [9.67, 10.089, 6.0], [4.663, 4.983, 2.866], [6.178, 6.992, 2.718], [9.102, 4.433, 3.449], [4.826, 10.462, 7.673], [10.144, 3.009, 7.614], [1.992, 9.239, 1.711], [2.93, 6.329, 4.241], [6.357, 2.356, 3.264], [3.931, 10.232, 10.292], [4.426, 8.402, 1.001], [4.912, 7.634, 6.22], [9.134, 6.907, 0.916], [6.197, 5.886, 10.473], [0.355, 6.935, 2.828], [8.039, 2.171, 5.665], [7.896, 0.072, 7.756], [3.211, 1.502, 1.608], [5.513, 4.354, 8.293], [6.246, 5.252, 5.023], [5.491, 2.988, 0.234], [8.642, 5.075, 9.582], [6.004, 10.408, 1.873], [0.292, 4.335, 9.889], [3.547, 6.902, 9.977], [0.733, 6.171, 8.082], [7.827, 9.116, 0.384], [6.16, 8.434, 9.22], [2.408, 1.645, 7.224], [7.476, 2.71, 8.585], [0.674, 3.668, 2.207], [3.253, 3.908, 5.664], [1.768, 2.265, 3.899], [6.26, 10.136, 5.457], [1.187, 7.003, 0.045], [0.016, 9.659, 0.006], [3.235, 5.426, 7.865], [2.069, 1.081, 10.16], [7.183, 6.468, 7.724], [7.892, 0.058, 3.695], [2.421, 9.993, 6.44], [4.014, 0.489, 4.626], [2.03, 9.185, 8.873], [9.856, 9.362, 2.609], [4.03, 8.698, 3.968], [0.629, 7.586, 5.64], [5.556, 2.191, 6.552], [3.039, 4.545, 0.536], [9.175, 5.303, 6.424], [8.293, 7.828, 4.548], [2.547, 3.468, 9.145], [10.682, 0.299, 8.234], [9.916, 1.456, 10.791], [0.637, 4.642, 4.854], [10.751, 1.468, 5.36], [6.782, 0.461, 10.183], [9.328, 8.467, 8.533]], "Y": [[9.869, 6.298, 4.549], [5.102, 6.624, 8.31], [6.851, 4.454, 3.01], [9.139, 10.438, 9.786], [4.638, 6.202, 1.002], [3.952, 10.432, 2.456], [0.539, 2.211, 9.21], [7.174, 4.293, 6.711], [1.955, 5.748, 6.149], [7.564, 8.793, 2.696], [2.653, 4.149, 3.308], [0.349, 8.931, 7.434], [1.758, 8.255, 3.842], [7.954, 7.233, 9.855]]}}, "run_times": ["melt and quench on the learned potential PET-MAD-S 1.6 (with VASP's single points, to correct its pressure), 6 runs (96 to 99 atoms): 5,797 to 10,311 s each on 4 vCPUs (AMD EPYC).", "r²SCAN+rVV10 relaxation in VASP, 6 runs (96 to 99 atoms): 263 to 1,252 s each on 16 vCPUs (AMD EPYC, Intel Xeon).", "r²SCAN response to a field in VASP, 4 runs (96 to 99 atoms): 1,562 to 2,295 s each on 16 vCPUs (AMD EPYC, Intel Xeon).", "r²SCAN+rVV10 force constants in VASP, 4 runs (96 to 99 atoms): 520 to 931 s each on 16 vCPUs (AMD EPYC, Intel Xeon).", "r²SCAN+rVV10 elastic constants in VASP, 6 runs (96 to 99 atoms): 943 to 2,938 s each on 16 vCPUs (AMD EPYC, Intel Xeon).", "HSE06 levels in VASP, 4 runs (96 to 99 atoms): 229 to 458 s each on 16 vCPUs (AMD EPYC, Intel Xeon).", "r²SCAN optical spectrum in VASP, 4 runs (96 to 99 atoms): 640 to 1,844 s each on 16 vCPUs (AMD EPYC, Intel Xeon)."]}